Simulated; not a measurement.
{"formula": "CaIn15Sn4", "space_group": "P4/mmm", "property": "relaxed structure and formation energy", "method": {"name": "r²SCAN", "program": "dft", "known_error": "On alloys and other crystals with few anions or none in our tests, it missed measured formation enthalpies by 0.05 eV per atom and volumes by 1.5% on average. Its competing phases and elements may have used any of our builds. Put on one zero, their energies agreed within 0.13 meV per atom in nine of ten, but about one magnetic run in fifty ended in another state."}, "notes": ["A learned potential took the relaxation's first steps, and DFT finished it. No distortion of lower symmetry was looked for, except any that an order of spins or orbitals brings, so the crystal may be unstable against one.", "The hull is built from a list of measured and predicted phases of these elements, in the same method. Most of those were relaxed by a learned potential and then loosely by DFT, which in a few left the potential's cell as it was.", "The states at the Fermi level are averaged over about 0.1 eV.", "A label such as In1 counts that element's sites, in the structure's order.", "The formation energy is relative to fcc Ca, tetragonal In and grey Sn.", "Our list of phases has no other structure of this formula, so none was compared.", "r²SCAN puts grey tin, the reference for Sn, about 0.1 eV per atom too far below white tin, the metal (against the real difference in Mehl et al., arXiv:2010.07168). So a metal's formation energy can be about 0.1 eV too high for each Sn atom, as our fit to measured intermetallics also finds, with a wide scatter. That changes its energy above the hull only where elemental Sn is a competing phase."], "values": {"formation_energy_eV_per_atom": -0.028, "energy_above_hull_meV_per_atom": 74, "cohesive_energy_eV_per_atom": 2.58, "band_gap_eV": 0.0, "states_at_fermi_level_per_eV_per_atom": 0.44, "unenhanced_sommerfeld_coefficient_mJ_per_K2_per_mol_of_atoms": 1.05, "density_g_per_cm3": 6.98, "volume_Å3_per_atom": 26.63, "magnetic_order": "none", "formation_energy_with_spin_orbit_eV_per_atom": -0.028, "band_gap_with_spin_orbit_eV": 0.0, "states_at_fermi_level_with_spin_orbit_per_eV_per_atom": 0.44, "dimensions_of_bonding": 3, "is_polar": false, "nearest_neighbours_Å": {"In–Sn": 3.16, "In–In": 3.26, "Ca–In": 3.33}, "neighbours": {"Ca": "12 In (8 at 3.33 and 4 at 3.42 Å) [cuboctahedron]", "In1": "8 In at 3.33 Å and 4 Ca at 3.42 Å [cuboctahedron]", "In2 and In6": "8 In at 3.26 to 3.42 Å and 4 Sn at 3.27 to 3.50 Å [cuboctahedron]", "In3 and In4": "8 In at 3.26 to 3.38 Å and 4 Sn at 3.42 to 3.43 Å [cuboctahedron]", "In5": "2 Sn at 3.16 Å, 2 Ca at 3.33 Å and 8 In (2 at 3.33, 2 at 3.38 and 4 at 3.42 Å)", "Sn1 and Sn2": "12 In at 3.16 to 3.50 Å [cuboctahedron]"}, "lowest_mixture_of_other_formulas": [{"formula": "In", "space_group": "Cmce", "share_of_atoms": 0.65, "formation_energy_eV_per_atom": -0.019, "lies_below_the_elements_reference": true, "structure_is_by_analogy": true}, {"formula": "Sn", "share_of_atoms": 0.2}, {"formula": "CaIn2", "space_group": "P6_3/mmc", "share_of_atoms": 0.15, "formation_energy_eV_per_atom": -0.594, "structure_is_from": "the Materials Project"}], "energy_above_that_mixture_meV_per_atom": 74}, "structure": {"cell": {"a": 4.834, "c": 22.795}, "sites": [["Ca", "1a", 0, 0, 0], ["In", "1c", 0.5, 0.5, 0], ["In", "2e", 0, 0.5, 0.5], ["In", "2h", 0.5, 0.5, 0.204], ["In", "2h", 0.5, 0.5, 0.4022], ["In", "4i", 0, 0.5, 0.1002], ["In", "4i", 0, 0.5, 0.3001], ["Sn", "2g", 0, 0, 0.1894], ["Sn", "2g", 0, 0, 0.3971]], "relaxed_in": "r²SCAN", "before_relaxation": {"source": "a calculated one from the Alexandria database", "space_group": "P4/mmm", "cell": {"a": 4.98, "c": 21.989}, "sites": [["Ca", "1a", 0, 0, 0], ["In", "1c", 0.5, 0.5, 0], ["In", "2e", 0, 0.5, 0.5], ["In", "2h", 0.5, 0.5, 0.2031], ["In", "2h", 0.5, 0.5, 0.4001], ["In", "4i", 0, 0.5, 0.1017], ["In", "4i", 0, 0.5, 0.3005], ["Sn", "2g", 0, 0, 0.1937], ["Sn", "2g", 0, 0, 0.3989]]}}, "notes_on_the_results": {"notes": ["The values with spin–orbit coupling rest on a further run, with no atom moved. All the others leave it out. The coupling's change in the states at the Fermi level is only rough, above all near a band's edge, since its tetrahedra aren't corrected for the bands' curvature.", "The relaxed crystal is itself among the listed phases, one from Alexandria.", "No moments survive from a start with parallel spins."]}, "run_times": {"relaxation_and_ground_state": ["The learned potential PET-MAD, first guess at the structure, which DFT may not use (20 atoms): 9 s on 4 vCPUs (AMD EPYC).", "r²SCAN single point, 2 runs (20 atoms): 31 s (64 k-points, light settings) and 38 s (25 k-points, spin-polarised) on 4 vCPUs (Intel Xeon).", "r²SCAN single point (20 atoms, 64 k-points, spin-polarised, light settings): 12 s on 16 vCPUs (Intel Xeon).", "r²SCAN relaxation, 2 runs (20 atoms): 39 s (72 k-points, 7 steps) and 96 s (392 k-points, 6 steps) on 16 vCPUs (Intel Xeon).", "r²SCAN single point with band energies (20 atoms, 98 k-points, bands at 62 k-points): 49 s on 16 vCPUs (Intel Xeon).", "r²SCAN single point with density of states (20 atoms, 36 k-points, 288-point k-mesh for the density of states): 26 s on 16 vCPUs (Intel Xeon).", "r²SCAN+SOC single point with density of states (20 atoms, 36 k-points, 288-point k-mesh for the density of states): 51 s on 16 vCPUs (AMD EPYC).", "Together these used 78 vCPU-minutes."]}}